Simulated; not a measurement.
{"material": "P-6m2 WC(11-20) on P-3m1 TiTe₂(0001)", "family": "joints between two conductors", "design": {"substrate": "TiTe2", "film": "WC", "fit": 1}, "method": "One abrupt interface between two stoichiometric slabs in vacuum, at 0 K, with the film strained to the substrate. Indices are on the axes of each space group's standard setting. Each crystal was relaxed beforehand in r²SCAN+rVV10 in VASP. The learned potential PET-MAD ranked its faces and endings, and with D3 chose the arrangement, and but for magnetic metals and some other magnets set the film's thinning and inner displacements and each slab's far face, which DFT holds as they are. r²SCAN+rVV10 in our DFT code (PAW, 480 eV, dipole correction) relaxed up to 6 Å on each side of the interface, and the same atoms of each slab alone, for up to three pairs of endings. The values are those of the pair with the highest work of separation less the cost of its two cuts, which is the potential's less what the bare slabs gain in DFT.", "check_against_measurements": {"summary": "The works were compared with published values for 30 pairs. The 6 pairs of solid elements, whose values rest on estimated surface energies, were 0.27 J/m² off (root mean square), but the 24 of a metal on a carbide, nitride or boride, mostly measured as liquid drops and then raised by 28% (the median by which the solid metals' calculated surface energies exceed their liquids' measured surface tensions), were 1.3 J/m² too high on average, and their differences hardly beat predicting none (1.15 against 1.26 J/m²). The work functions of 41 faces, nearly all of elements, were 0.31 eV off, and 0.11 eV too low on average. Works between other compounds, and the distance, are unchecked. About a fifth of the library was added after this comparison: most of its magnets, ordered alloys and semimetals, every crystal of over 24 atoms, and those with Pr, Nd or a noble gas.", "properties": {"work of separation": {"bar": "missed, with an error in a change of 1.18 J/m², against a bar of 0.45 and 1.44 for predicting no change", "least_change_taken_as_resolved": "1.45 J/m²"}, "contact potential": {"bar": "missed, with an error in a change of 0.41 eV, against a bar of 0.30 and 0.82 for predicting no change", "least_change_taken_as_resolved": "0.45 eV"}}}, "warnings": ["Nothing tests how far the two crystals would react in time, or whether this interface could be grown. Other faces, endings or oxygen contents can give very different values."], "substrate": {"formula": "TiTe2", "space_group": "P-3m1", "lattice_lengths_A": [3.782, 3.782, 6.66], "face": "(0001)", "cells_in_the_ending": 1, "outer_planes_before_relaxing": "Te, Ti at 1.7 Å", "on_the_relaxed_bare_face": "each element's outermost atom lies at a depth of 0.0 Å for Te and 1.7 Å for Ti", "bare_work_function_eV": 5.02}, "film": {"formula": "WC", "space_group": "P-6m2", "lattice_lengths_A": [2.905, 2.905, 2.833], "face": "(11-20)", "cells_in_the_ending": 1, "outer_planes_before_relaxing": "WC, WC at 1.5 Å, WC at 2.9 Å", "on_the_relaxed_bare_face": "each element's outermost atom lies at a depth of 0.0 Å for W and 0.0 Å for C", "note": "The lattice lengths are the unstrained crystal's, and the bare levels the strained film's.", "bare_work_function_eV": 4.74}, "fit": "6 cells of WC(11-20) on 7 of TiTe₂(0001), with [1-103] along [5-4-10], in 86.7 Å² and 138 atoms; the film is strained by +2.0% and −0.5% in the plane and −0.4% along its normal", "values": {"work_of_separation_J_per_m2": 1.21, "shortest_distance_across_A": 2.79, "contact_potential_eV": -0.28}, "standard_errors": {}, "definitions": {"work_of_separation_J_per_m2": "The energy to part the interface into two relaxed slabs, with the film still strained.", "shortest_distance_across_A": "The shortest distance between an atom of the substrate and one of the film.", "contact_potential_eV": "The film's work function less the substrate's, on the bare faces that join."}, "search": ["the learned potential PET-MAD, with D3's dispersion, relaxed 32 placings, and has a work of separation of 1.35 J/m² for this one", "TiTe₂ ends, before relaxing and in one cell of its face, in Te, Ti at 1.7 Å", "WC ends, before relaxing and in one cell of its face, in WC, WC at 1.5 Å, WC at 2.9 Å"], "other_endings": [], "bonding": "shortest distance across 2.79 Å (W–Te, the film's atom first); contacts within 1.17 times their covalent radii and 0.7 Å of both atoms' shortest: W–Te 9.2 per nm² at 2.79–3.48 Å", "structure": {"cell_A": [[-1.891, 9.827, 0.0], [-7.565, -6.551, 0.0], [0.0, 0.0, 35.84]], "symbols": "Te Ti Te Te Ti Te Te Ti Te Te Ti Te Te Ti Te Te Ti Te Te Ti Te Te Ti Te Te Ti Te Te Ti Te Te Ti Te Te Ti Te Te Ti Te Te Ti Te W C W C W C W C W C W C W C W C W C W C W C W C W C W C W C W C W C W C W C W C W C W C W C W C W C W C W C W C W C W C W C W C W C W C W C W C W C W C W C W C W C W C W C W C W C W C W C W C", "substrate_atoms": 42, "positions_from_the_learned_potential_A": [[-3.79, -2.19, 6.66], [-5.68, -3.29, 8.38], [-5.68, -1.09, 10.09], [-3.7, -2.21, 13.26], [-5.69, -3.27, 14.83], [-5.65, -1.16, 16.62], [-5.68, 1.09, 6.66], [-7.58, -0.01, 8.38], [-7.57, 2.18, 10.09], [-5.65, 1.0, 13.18], [-7.53, 0.05, 15.0], [-7.44, 2.28, 16.65], [-1.9, 1.09, 6.66], [-3.79, -0.01, 8.38], [-3.79, 2.18, 10.09], [-1.87, 1.08, 13.37], [-3.84, -0.06, 14.95], [-3.86, 2.22, 16.54], [-3.79, 4.36, 6.66], [-5.68, 3.26, 8.38], [-5.68, 5.46, 10.09], [-3.68, 4.38, 13.27], [-5.73, 3.24, 14.7], [-5.72, 5.35, 16.5], [-7.57, 4.36, 6.66], [-1.9, 9.81, 8.38], [-7.57, -4.37, 10.09], [-7.62, 4.38, 13.15], [-9.36, 3.34, 15.05], [-7.47, -4.27, 16.79], [-7.57, -2.19, 6.66], [-1.9, 3.26, 8.38], [-1.9, 5.46, 10.09], [-7.59, -2.14, 13.24], [-1.78, 3.26, 15.0], [-1.85, 5.46, 16.78], [-1.9, 7.64, 6.66], [-3.79, 6.54, 8.38], [-1.9, -1.09, 10.09], [-1.89, 7.69, 13.37], [-3.76, 6.48, 15.0], [-1.89, -1.1, 16.8], [-4.38, 6.36, 29.18], [-2.34, 6.21, 29.15], [-2.57, 7.93, 27.89], [-4.15, 4.64, 27.86], [-4.46, 6.28, 26.4], [-2.24, 6.29, 26.4], [-2.56, 7.93, 24.96], [-4.13, 4.66, 24.95], [-4.45, 6.29, 23.49], [-2.24, 6.3, 23.5], [-2.57, 7.93, 22.05], [-4.14, 4.65, 22.06], [-4.46, 6.29, 20.58], [-2.26, 6.29, 20.59], [-2.48, 8.02, 19.24], [-4.2, 4.57, 19.33], [-8.16, 3.08, 29.18], [-6.12, 2.93, 29.15], [-6.35, 4.65, 27.89], [-7.93, 1.37, 27.86], [-8.24, 3.01, 26.4], [-6.03, 3.02, 26.4], [-6.34, 4.65, 24.96], [-7.91, 1.38, 24.95], [-8.23, 3.02, 23.5], [-6.02, 3.02, 23.5], [-6.34, 4.65, 22.05], [-7.92, 1.37, 22.06], [-8.22, 3.02, 20.58], [-6.02, 3.02, 20.55], [-6.23, 4.73, 19.18], [-8.01, 1.3, 19.32], [-2.49, 4.17, 29.18], [-8.01, -2.53, 29.15], [-8.24, -0.81, 27.89], [-2.26, 2.46, 27.86], [-2.57, 4.1, 26.4], [-7.92, -2.44, 26.4], [-8.23, -0.81, 24.96], [-2.24, 2.47, 24.95], [-2.56, 4.11, 23.5], [-7.91, -2.44, 23.5], [-8.24, -0.81, 22.05], [-2.25, 2.47, 22.08], [-2.56, 4.11, 20.59], [-7.91, -2.44, 20.57], [-8.2, -0.74, 19.23], [-2.3, 2.38, 19.37], [-6.27, 0.9, 29.18], [-4.23, 0.75, 29.15], [-4.46, 2.47, 27.89], [-6.04, -0.82, 27.86], [-6.35, 0.83, 26.4], [-4.13, 0.83, 26.4], [-4.45, 2.47, 24.96], [-6.02, -0.8, 24.95], [-6.34, 0.83, 23.5], [-4.13, 0.83, 23.5], [-4.45, 2.47, 22.06], [-6.03, -0.81, 22.06], [-6.34, 0.83, 20.58], [-4.14, 0.83, 20.58], [-4.34, 2.54, 19.22], [-6.13, -0.86, 19.34], [-0.6, 1.99, 29.18], [-6.12, -4.71, 29.15], [-6.35, -2.99, 27.89], [-0.36, 0.28, 27.86], [-0.68, 1.92, 26.4], [-6.03, -4.63, 26.4], [-6.34, -2.99, 24.96], [-0.35, 0.29, 24.95], [-0.67, 1.92, 23.5], [-6.02, -4.62, 23.5], [-6.34, -2.99, 22.04], [-0.35, 0.28, 22.08], [-0.66, 1.93, 20.6], [-6.02, -4.62, 20.55], [-6.28, -2.92, 19.16], [-0.42, 0.22, 19.38], [-4.38, -1.29, 29.18], [-2.34, -1.44, 29.15], [-2.57, 0.28, 27.89], [-4.15, -3.0, 27.86], [-4.46, -1.36, 26.4], [-2.24, -1.35, 26.4], [-2.56, 0.29, 24.96], [-4.13, -2.99, 24.95], [-4.45, -1.35, 23.49], [-2.24, -1.35, 23.5], [-2.57, 0.28, 22.06], [-4.14, -2.99, 22.06], [-4.46, -1.36, 20.58], [-2.26, -1.36, 20.59], [-2.47, 0.36, 19.24], [-4.24, -3.05, 19.33]], "relaxed_positions_A": [[-3.79, -2.19, 6.66], [-5.68, -3.29, 8.38], [-5.68, -1.09, 10.09], [-3.68, -2.24, 13.28], [-5.64, -3.29, 14.86], [-5.61, -1.2, 16.61], [-5.68, 1.09, 6.66], [-7.58, -0.01, 8.38], [-7.57, 2.18, 10.09], [-5.59, 0.98, 13.23], [-7.5, 0.02, 15.0], [-7.38, 2.22, 16.66], [-1.9, 1.09, 6.66], [-3.79, -0.01, 8.38], [-3.79, 2.18, 10.09], [-1.81, 1.05, 13.4], [-3.76, -0.11, 14.97], [-3.8, 2.17, 16.59], [-3.79, 4.36, 6.66], [-5.68, 3.26, 8.38], [-5.68, 5.46, 10.09], [-3.66, 4.33, 13.31], [-5.67, 3.2, 14.76], [-5.68, 5.33, 16.52], [-7.57, 4.36, 6.66], [-1.9, 9.81, 8.38], [-7.57, -4.37, 10.09], [-7.56, 4.35, 13.2], [-9.3, 3.31, 15.05], [-7.43, -4.31, 16.82], [-7.57, -2.19, 6.66], [-1.9, 3.26, 8.38], [-1.9, 5.46, 10.09], [-7.55, -2.17, 13.28], [-1.75, 3.24, 15.01], [-1.8, 5.44, 16.77], [-1.9, 7.64, 6.66], [-3.79, 6.54, 8.38], [-1.9, -1.09, 10.09], [-1.85, 7.65, 13.38], [-3.72, 6.46, 14.99], [-1.81, -1.15, 16.78], [-4.43, 6.4, 29.24], [-2.39, 6.25, 29.21], [-2.62, 7.97, 27.95], [-4.2, 4.69, 27.92], [-4.51, 6.33, 26.46], [-2.29, 6.34, 26.46], [-2.61, 7.97, 25.02], [-4.18, 4.7, 25.01], [-4.5, 6.34, 23.56], [-2.3, 6.34, 23.57], [-2.61, 7.97, 22.13], [-4.19, 4.7, 22.13], [-4.51, 6.33, 20.65], [-2.31, 6.34, 20.67], [-2.57, 8.02, 19.3], [-4.27, 4.59, 19.41], [-8.21, 3.13, 29.24], [-6.17, 2.98, 29.21], [-6.4, 4.7, 27.95], [-7.98, 1.41, 27.92], [-8.29, 3.05, 26.46], [-6.08, 3.06, 26.46], [-6.39, 4.7, 25.02], [-7.96, 1.43, 25.01], [-8.28, 3.06, 23.56], [-6.08, 3.06, 23.57], [-6.39, 4.7, 22.12], [-7.97, 1.42, 22.12], [-8.28, 3.06, 20.65], [-6.07, 3.06, 20.63], [-6.32, 4.75, 19.24], [-8.11, 1.33, 19.4], [-2.54, 4.22, 29.24], [-8.06, -2.48, 29.21], [-8.29, -0.76, 27.95], [-2.31, 2.51, 27.92], [-2.62, 4.15, 26.46], [-7.97, -2.4, 26.46], [-8.28, -0.76, 25.02], [-2.29, 2.52, 25.01], [-2.61, 4.15, 23.57], [-7.97, -2.4, 23.57], [-8.28, -0.76, 22.13], [-2.3, 2.51, 22.13], [-2.62, 4.14, 20.66], [-7.96, -2.41, 20.65], [-8.26, -0.72, 19.3], [-2.37, 2.42, 19.44], [-6.32, 0.94, 29.24], [-4.28, 0.79, 29.21], [-4.51, 2.51, 27.95], [-6.09, -0.77, 27.92], [-6.4, 0.87, 26.46], [-4.18, 0.88, 26.46], [-4.5, 2.51, 25.02], [-6.07, -0.76, 25.01], [-6.39, 0.88, 23.56], [-4.19, 0.87, 23.57], [-4.5, 2.51, 22.13], [-6.08, -0.76, 22.12], [-6.4, 0.87, 20.65], [-4.18, 0.87, 20.65], [-4.43, 2.56, 19.28], [-6.22, -0.84, 19.43], [-0.65, 2.03, 29.24], [-6.17, -4.67, 29.21], [-6.4, -2.95, 27.95], [-0.42, 0.32, 27.92], [-0.73, 1.96, 26.46], [-6.08, -4.58, 26.46], [-6.39, -2.94, 25.02], [-0.4, 0.33, 25.01], [-0.72, 1.97, 23.56], [-6.08, -4.58, 23.57], [-6.39, -2.94, 22.12], [-0.41, 0.33, 22.12], [-0.72, 1.97, 20.67], [-6.08, -4.58, 20.63], [-6.35, -2.91, 19.23], [-0.49, 0.25, 19.42], [-4.43, -1.24, 29.24], [-2.39, -1.39, 29.21], [-2.62, 0.33, 27.95], [-4.2, -2.95, 27.92], [-4.51, -1.31, 26.46], [-2.29, -1.31, 26.46], [-2.61, 0.33, 25.02], [-4.18, -2.94, 25.01], [-4.5, -1.31, 23.56], [-2.3, -1.31, 23.57], [-2.62, 0.33, 22.13], [-4.19, -2.95, 22.12], [-4.51, -1.31, 20.65], [-2.31, -1.3, 20.66], [-2.54, 0.38, 19.3], [-4.31, -3.03, 19.41]], "largest_force_eV_per_A": 0.089}, "run_times": ["structure search with the learned potential PET-MAD and D3 (138 atoms): 187 s on 16 vCPUs (AMD EPYC).", "r²SCAN+rVV10 relaxation of a slab in our DFT code, 3 runs (42 to 138 atoms): 29 to 557 s each on 16 vCPUs (AMD EPYC).", "r²SCAN+rVV10 single point of a slab in our DFT code, 3 runs (42 to 138 atoms): 35 to 300 s each on 16 vCPUs (AMD EPYC, Intel Xeon)."]}